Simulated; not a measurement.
{"formula": "Zn2(HPO3)2·5H2O", "space_group": "P-1", "property": "spin–orbit splittings at the band edges", "method": {"name": "r²SCAN with spin–orbit coupling", "program": "dft", "known_error": "In our tests on 11 semiconductors with no atom heavier than tellurium, r²SCAN's split-off energies were typically 5% under the measured ones (in Carrier and Wei, arXiv:cond-mat/0403409), while its gaps are usually too narrow, and its spin splittings have had only one test against measurement (Sakano et al., arXiv:1205.3005)."}, "notes": ["The bands, and so the gap, were made self-consistent with spin–orbit coupling, with no atom moved.", "The crystal has an inversion, which with time reversal keeps every level twofold, so no band's spins are split.", "Coordinates of k are in the reciprocal axes of the conventional cell.", "The remaining notes are on the crystal's structure and ground state.", "The gap in r²SCAN is typically 20 to 30% too narrow, by our tests."], "values": {"r²SCAN_gap_without_the_coupling_eV": 5.73, "r²SCAN_gap_with_the_coupling_eV": 5.73, "valence_top_at": "zone-boundary point k = (0, 0.5, 0.5)", "conduction_bottom_at": "Γ", "valence_spin_splitting_meV": 0, "valence_spin_splitting_coefficient_α_eV_Å": 0, "conduction_spin_splitting_meV": 0, "conduction_spin_splitting_coefficient_α_eV_Å": 0}, "structure": {"cell": {"a": 7.474, "b": 7.585, "c": 9.42, "alpha": 88.95, "beta": 89.93, "gamma": 85.75}, "sites": [["Zn", "1a", 0, 0, 0], ["Zn", "1h", 0.5, 0.5, 0.5], ["Zn", "2i", -0.0023, 0.4998, 0.2496], ["H", "2i", 0.0393, 0.0843, 0.2595], ["H", "2i", 0.0301, 0.879, 0.2728], ["H", "2i", 0.2316, 0.1124, 0.4813], ["H", "2i", 0.2397, 0.2333, 0.9475], ["H", "2i", 0.2443, 0.7376, 0.6046], ["H", "2i", 0.3399, 0.0556, 0.9004], ["H", "2i", 0.4036, 0.6623, 0.978], ["H", "2i", 0.4052, 0.398, 0.7613], ["H", "2i", 0.3877, 0.0493, 0.1619], ["H", "2i", 0.387, 0.6015, 0.2489], ["H", "2i", 0.425, 0.8116, 0.658], ["H", "2i", 0.468, 0.9044, 0.2663], ["P", "2i", 0.1375, 0.2794, 0.4864], ["P", "2i", 0.2287, 0.6061, 0.9872], ["O", "2i", 0.0053, 0.7187, 0.6333], ["O", "2i", 0.0535, 0.2892, 0.6344], ["O", "2i", 0.0779, 0.9731, 0.2139], ["O", "2i", 0.094, 0.7562, 0.9479], ["O", "2i", 0.2184, 0.4587, 0.8767], ["O", "2i", 0.2137, 0.5341, 0.1395], ["O", "2i", 0.2586, 0.1076, 0.9733], ["O", "2i", 0.2601, 0.424, 0.4538], ["O", "2i", 0.3741, 0.7319, 0.5915], ["O", "2i", 0.4917, 0.0175, 0.2218], ["O", "2i", 0.4921, 0.6436, 0.2971]], "relaxed_in": "r²SCAN", "starting_structure": "a measured one from the Crystallography Open Database"}, "ground_state": {"method": "r²SCAN", "program": "dft", "energy_above_hull_meV_per_atom": 10, "magnetic_order": "none"}, "notes_on_the_results": {"notes": ["Without the coupling, neither edge is a threefold level that lies clear of the other bands, so no split-off energy is given."]}, "run_times": {"this_property": ["r²SCAN+SOC single point with band energies (54 atoms, 3×3×3 k-mesh, with a search for the band edges over many further k-points): 42 s on 16 vCPUs (AMD EPYC)."]}}